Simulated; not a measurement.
{"formula": "Cs2PdF4", "space_group": "P4/mmm", "property": "effective masses", "method": {"name": "r²SCAN without spin–orbit coupling or phonons, as the bare bands' conductivity masses, averaged over each edge's carriers at 300 K", "program": "The DFT code and BoltzTraP2 26.3.1"}, "notes": ["A carrier's mass is the harmonic mean over directions.", "The distance to the next band is the least at one k-point, among the states within 0.1 eV of the edge.", "Values are capped at 50 mₑ. A heavier mass is only rough, and the interpolation's noise can make it far too light.", "The remaining notes are on the crystal's structure and ground state.", "In our tests on compounds of Rh, Ir, Pd, Pt or Au with oxygen or a halogen, the gap in r²SCAN was typically 30 to 50% narrower than HSE06's, which may itself be too wide."], "caution": "Some of these results are doubtful; see the notes after them.", "values": {"electron_mass_mₑ": 5.3, "electron_masses_by_direction_mₑ": {"in the ab plane": 3.8, "along c": 31}, "electron_density_of_states_mass_mₑ": 5.5, "effective_density_of_conduction_states_at_300_K_per_cm3": 3.2e+20, "conduction_bottom_at": "A", "distance_to_the_next_conduction_band_eV": 3.05, "hole_mass_mₑ": 2.7, "hole_masses_by_direction_mₑ": {"in the ab plane": "over 50", "along c": 0.89}, "hole_density_of_states_mass_mₑ": 9.8, "effective_density_of_valence_states_at_300_K_per_cm3": 7.7e+20, "valence_top_at": "A", "distance_to_the_next_valence_band_eV": 0.18}, "structure": {"cell": {"a": 6.572, "c": 3.982}, "sites": [["Cs", "2e", 0, 0.5, 0.5], ["Pd", "1a", 0, 0, 0], ["F", "4j", 0.2122, 0.2122, 0]], "relaxed_in": "r²SCAN", "starting_structure": "a calculated one from the Open Quantum Materials Database"}, "ground_state": {"method": "r²SCAN", "program": "dft", "energy_above_hull_meV_per_atom": 0, "magnetic_order": "none"}, "notes_on_the_results": {"notes": ["Holes, whose edge lies at A: 350 mₑ in the ab plane and 0.89 along c, with a harmonic mean of 2.65. Their density-of-states mass, with all bands and valleys, is 9.80 mₑ. At the edge's own wavevector, the next band lies 0.38 eV lower. Among the states within 0.1 eV of the edge, that vertical distance falls to about 0.18 eV.", "The gap of these bands, 2.31 eV, is well under HSE06's with spin–orbit coupling, 4.02, so their edges may be other states than the real ones, or have other shapes."], "on_the_method": {"known_error": "We have no test on bands as narrow as its electrons', whose masses depend strongly on the functional, and whose real carriers often hop as small polarons."}}, "run_times": {"this_property": ["r²SCAN single point with band energies, 2 runs (7 atoms, 48 k-points): 6 s (bands at 42 k-points) and 9 s (bands at 171 k-points) on 4 vCPUs (AMD EPYC).", "r²SCAN single point with band energies, 3 runs (7 atoms, 48 k-points): from 4 s (bands at 247 k-points) to 10 s (bands at 320 k-points) on 16 vCPUs, summing to 21 s.", "BoltzTraP2, band interpolation and Boltzmann transport (7 atoms, 5 bands, 424 irreducible k-points): 6 s on 4 vCPUs (AMD EPYC).", "Together these used 7.0 vCPU-minutes."]}}